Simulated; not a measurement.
{"formula": "CsEuI3", "space_group": "P4/mbm", "property": "effective masses", "method": {"name": "r²SCAN+rVV10 without spin–orbit coupling or phonons, as the bare bands' conductivity masses, averaged over each edge's carriers at 300 K", "program": "The DFT code and BoltzTraP2 26.3.1", "known_error": "We have no test on magnets or on bands as narrow as its holes', whose masses depend strongly on the functional, and whose real carriers often hop as small polarons."}, "notes": ["A carrier's mass is the harmonic mean over directions.", "The distance to the next band is the least at one k-point, among the states within 0.1 eV of the edge.", "Spin–orbit coupling on its heavy atoms can change the masses markedly.", "Spin–orbit coupling splits a degenerate valence top, and can make the holes' density-of-states mass lighter.", "The moments are held in their order, which a real crystal may have lost at 300 K. Another order, even of nearly the same energy, can halve or double a heavy mass.", "Values are capped at 50 mₑ. A heavier mass is only rough, and the interpolation's noise can make it far too light.", "r²SCAN+rVV10 puts europium's filled 4f states too high, so the holes here may be theirs where a real crystal's aren't.", "The remaining notes are on the crystal's structure and ground state.", "r²SCAN can make the volume of a compound of divalent Eu 5% too small.", "r²SCAN puts europium's filled 4f states too high, so the real gap may be much wider than r²SCAN's.", "With spin–orbit coupling a gap in r²SCAN+rVV10 is usually too narrow, so it needn't be nearer the real one than the gap without.", "r²SCAN+rVV10 can choose the wrong magnetic order, or give one to a crystal that really has none."], "caution": "Some of these results are doubtful; see the notes after them.", "structure": {"cell": {"a": 8.648, "c": 6.436}, "sites": [["Cs", "2c", 0, 0.5, 0.5], ["Eu", "2a", 0, 0, 0], ["I", "2b", 0, 0, 0.5], ["I", "4g", 0.1791, 0.6791, 0]], "relaxed_in": "r²SCAN+rVV10", "starting_structure": "a calculated one, made by putting other elements into a structure from the Materials Project or the Crystallography Open Database and relaxing it with the learned potential PET-OMat"}, "values": {"electron_mass_mₑ": 0.63, "electron_masses_by_direction_mₑ": {"in the ab plane": 0.77, "along c": 0.45}, "electron_density_of_states_mass_mₑ": 1.2, "effective_density_of_conduction_states_at_300_K_per_cm3": 3.2e+19, "distance_to_the_next_conduction_band_of_its_spin_eV": 0.0, "hole_mass_mₑ": 25, "hole_masses_by_direction_mₑ": {"in the ab plane": 17, "along c": "over 50"}, "hole_density_of_states_mass_mₑ": 17, "effective_density_of_valence_states_at_300_K_per_cm3": 1.7e+21, "distance_to_the_next_valence_band_of_its_spin_eV": 0.0}, "ground_state": {"method": "r²SCAN+rVV10", "program": "dft", "energy_above_hull_meV_per_atom": 23, "magnetic_order": "antiferromagnetic", "kind_of_order_is_decided_in_this_method": false}, "notes_on_the_results": {"notes": ["Two bands of one spin meet at the conduction bottom, to within 5 meV.", "Holes: 16.9 mₑ in the ab plane and 630 along c, with a harmonic mean of 25.0. Their density-of-states mass, with all bands and valleys, is 16.7 mₑ. Two bands of one spin meet at the edge, to within 5 meV.", "The gap of these bands, 1.45 eV, is well under HSE06's, 3.50, so their edges may be other states than the real ones, or have other shapes.", "The magnetic cell is twice as large as the crystal's primitive cell. That folds the bands, so the next band can be the same one, brought from another wavevector.", "The remaining notes are on the crystal's structure and ground state.", "The crystal lies 23 meV per atom above another structure of this formula, one built by analogy with a form of CsSrI₃, in space group Cmcm.", "The magnetic order is undecided, since the lowest states are too close to rank with confidence.", "The gap depends on the order: in r²SCAN+rVV10 and on the same k-points, another state, with a net moment of 7.0 μB per formula unit, has a gap that is 0.20 eV narrower.", "The ground state's band edges weren't searched for again with spin–orbit coupling, so its gap with that may be too wide."]}, "run_times": {"this_property": ["r²SCAN+rVV10 single point with band energies, 7 runs (20 atoms, 36 k-points, spin-polarised): from 42 s (bands at 15 k-points) to 5.2 min (bands at 320 k-points) on 16 vCPUs, summing to 17 min.", "BoltzTraP2, band interpolation and Boltzmann transport (20 atoms, 36 bands, 319 irreducible k-points): 14 s on 4 vCPUs (Intel Xeon).", "Together these used 4.7 vCPU-hours."]}}